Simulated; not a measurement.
{"material": "amorphous SiO₂/largely crystalline HfO₂ with an oxide layer of 75% Ga and 25% Te", "family": "dipole layers between amorphous silica and largely crystalline hafnia", "design": {"dopant": "Te", "codopant": "Ga", "share": 75}, "added_cations_1e14_per_cm2": {"Ga": 5.44, "Te": 1.81}, "method": "Learned potentials made this structure. NEP89 quenched the two films, and PET-MAD relaxed them, and then, with every mass set to 25 u, melted the middle of the stack at 5000 K, held it at 3200 K for 4.5 ps, cooled it to 1400 K in 9 ps and then to 100 K, and relaxed it. r²SCAN at 500 eV (PAW, Γ point, dipole correction) then relaxed it for up to 12 steps, towards 0.12 eV/Å. Atoms tagged 0 stayed where the potentials put them, and those tagged 2 moved as one body. The undoped stacks' and crystalline oxides' values were calculated beforehand in the DFT code, with the same PAW files. A threshold shift is the vacuum step of a blank, which is the same stack with a layer of HfO₂, less this stack's.", "check_against_measurements": "This method missed its check: for six elements, differences between mean shifts were 0.32 V off, where 0.25 was allowed and predicting no change gives 0.44. That supports a large change's direction, and not its size. The other quantities are unchecked. No measured shift was compared for Ga. No measured shift was compared for Te.", "limits": "There is no silicon channel, gate metal or fixed charge, and the layer was put at the interface by hand. The potentials have no explicit long-range electrostatics. PET-MAD's energies favour large dipoles more than r²SCAN's do, so it probably exaggerates differences between layers. The slab's free faces can set its gap. The melt's height is fixed by an assumed volume for each oxide, which the added thickness mostly repeats.", "note": "This is one small glass. Its step scatters from glass to glass by 0.6 to 1.2 V, depending on the layer, so only the mean of many is a prediction. A state's shares are as the DFT code divides it among the atoms, and another division would give other shares.", "zero_of_the_shifts": "The blank only adds HfO₂ to HfO₂, which should shift nothing, yet its vacuum step lies 0.26 ± 0.05 V from that of the stack with no layer, for an unknown cause. So the zero of these shifts is unsure by about that much, and those from the blank were mostly more negative than the measured ones. This layer's mean shift is negative from the blank and positive from the stack with no layer, so the calculation doesn't show which way it moves a threshold.", "threshold_shift_of_all_cells_V": {"mean": -0.071, "standard_error": 0.067, "cells": 128, "mean_from_the_stack_with_no_layer": 0.193}, "r2SCAN": {"vacuum_step_hafnia_less_silica_eV": -2.249, "slab_gap_eV": 3.718, "highest_filled_state_shares": {"Si": 0.02, "O": 0.83, "Hf": 0.01, "Te": 0.13, "Ga": 0.01}, "lowest_empty_state_shares": {"Si": 0.01, "O": 0.5, "Hf": 0.23, "Te": 0.15, "Ga": 0.11}, "threshold_shift_V": 0.157, "largest_force_left_eV_per_angstrom": 0.075, "dopants": {"Ga": {"effective_coordination_number": 4.5, "oxygen_bond_angstrom": 1.902, "share_of_its_oxygens_on_Si": 0.32, "share_of_its_oxygens_on_Hf": 0.68}, "Te": {"effective_coordination_number": 3.11, "oxygen_bond_angstrom": 1.908, "share_of_its_oxygens_on_Si": 0.17, "share_of_its_oxygens_on_Hf": 0.67}}, "Si_O_Si_bridges": 43, "oxygens_on_one_Si": 10, "O_O_bonds": 0}, "structure_from_the_learned_potentials": {"cell_angstrom": [10.5, 10.5, 29.0], "elements": "Si O Si Si Si O O O O Si O O Si O O O O O Si O O Si O O Si Si O Si O Si O O O O Si O O Si O Si O O O Si Si O Si Si Si O Si O O O Si O O O O O O O O Si O O O O O Si O O O Hf Hf Hf Hf Hf Hf O Hf O Hf O O O O O Hf Hf O O O O Hf O O O Hf O O O O O Hf O O O O Hf Hf Hf Hf O O O O O O O O Hf O Hf O O O Hf O O O O Hf O O O O Hf O Hf O O Hf O O Te O O Ga Ga O O O O O Ga O O O Ga Ga Te Ga O O", "tags": "111101100011101111100011001001100010010001111001001111000110010000110111121221211111212122211222211112121211212212112211112112211122112222221222111111111111111111111", "positions_angstrom": [[9.879, 5.227, 13.909], [7.029, 10.485, 11.856], [7.395, 8.92, 12.07], [2.271, 7.276, 9.556], [8.864, 7.868, 6.404], [9.214, 1.076, 13.924], [1.465, 6.031, 10.28], [5.533, 2.681, 6.742], [7.373, 4.471, 6.102], [2.384, 2.802, 8.958], [5.353, 3.073, 16.024], [9.535, 4.522, 10.306], [4.343, 4.683, 11.784], [10.433, 10.126, 8.633], [6.099, 1.667, 10.196], [8.662, 1.048, 9.856], [9.718, 7.126, 10.145], [3.505, 1.875, 9.738], [8.251, 7.373, 9.482], [9.747, 3.645, 5.453], [7.304, 3.575, 8.546], [9.928, 2.061, 5.833], [5.421, 4.283, 12.949], [10.259, 9.587, 15.306], [4.35, 5.27, 8.862], [6.373, 3.944, 7.252], [2.397, 8.514, 10.591], [0.784, 9.171, 7.621], [3.167, 4.187, 8.743], [4.646, 7.505, 13.001], [10.403, 5.734, 12.449], [6.188, 0.344, 5.723], [8.029, 0.079, 7.568], [1.421, 7.861, 8.306], [10.434, 5.815, 10.813], [2.064, 2.247, 7.494], [4.922, 0.519, 8.076], [9.33, 2.409, 13.003], [10.311, 8.581, 6.484], [8.949, 4.845, 6.235], [3.718, 6.763, 8.941], [0.635, 4.895, 14.982], [8.726, 9.008, 13.038], [8.459, 4.626, 9.079], [4.784, 0.907, 9.633], [1.906, 10.106, 6.937], [2.13, 1.106, 6.361], [8.982, 10.02, 14.349], [5.07, 1.144, 6.576], [5.334, 5.141, 7.593], [7.474, 1.256, 10.944], [4.474, 10.09, 10.517], [8.104, 2.365, 11.931], [7.542, 5.918, 9.461], [7.746, 10.481, 5.963], [3.649, 1.097, 5.777], [9.071, 6.394, 5.73], [5.003, 4.794, 10.293], [9.066, 3.821, 13.819], [9.815, 1.931, 7.462], [0.899, 1.515, 5.362], [6.196, 8.013, 12.745], [9.45, 4.824, 7.792], [9.256, 0.728, 8.401], [8.181, 7.773, 7.89], [7.981, 8.925, 5.523], [1.85, 7.374, 16.224], [0.357, 2.493, 12.539], [8.751, 1.072, 5.246], [3.181, 9.664, 11.417], [7.565, 8.384, 10.534], [1.154, 2.725, 9.943], [3.457, 1.654, 14.481], [7.023, 9.178, 23.325], [5.157, 4.637, 14.853], [8.773, 6.594, 22.226], [5.27, 1.342, 22.224], [3.298, 5.261, 19.43], [5.27, 6.591, 22.227], [3.522, 1.77, 18.31], [6.805, 4.814, 19.599], [8.771, 1.104, 20.13], [8.793, 2.42, 18.589], [8.663, 9.137, 19.853], [1.769, 10.472, 23.695], [9.076, 6.441, 20.084], [0.026, 5.185, 21.747], [1.68, 6.359, 20.084], [0.022, 9.18, 23.326], [1.77, 6.592, 22.231], [0.018, 10.434, 21.742], [1.734, 0.89, 20.061], [1.795, 3.71, 19.966], [3.519, 10.429, 21.74], [0.022, 3.928, 23.328], [7.022, 2.455, 21.936], [1.769, 2.778, 23.751], [5.206, 6.304, 20.109], [8.054, 6.59, 16.384], [7.534, 9.988, 15.075], [9.865, 6.168, 17.54], [8.773, 8.029, 23.753], [3.937, 6.599, 17.825], [5.27, 10.47, 23.696], [6.968, 10.229, 19.733], [0.022, 7.71, 21.936], [8.688, 3.875, 19.992], [4.975, 3.932, 19.103], [8.769, 10.471, 23.7], [3.598, 0.093, 19.489], [8.772, 1.342, 22.226], [3.522, 9.178, 23.324], [1.233, 9.214, 16.64], [1.771, 8.032, 23.754], [5.411, 1.123, 20.026], [7.061, 6.306, 18.305], [7.023, 10.428, 21.74], [3.52, 7.704, 21.938], [3.11, 9.408, 15.51], [3.178, 4.546, 15.242], [4.465, 6.908, 14.535], [5.461, 2.295, 17.759], [0.021, 2.462, 21.933], [1.588, 2.527, 18.323], [9.108, 6.38, 14.719], [7.022, 7.705, 21.937], [8.768, 5.22, 23.698], [10.432, 10.288, 19.651], [7.23, 0.734, 17.959], [6.608, 5.587, 15.683], [5.271, 2.778, 23.75], [3.518, 5.177, 21.744], [0.075, 5.026, 19.62], [5.205, 0.44, 16.536], [7.019, 5.179, 21.742], [3.52, 2.455, 21.937], [5.269, 5.22, 23.7], [3.52, 3.927, 23.328], [8.773, 2.779, 23.753], [1.768, 1.344, 22.222], [1.578, 2.41, 16.295], [5.272, 8.029, 23.751], [7.022, 3.926, 23.326], [1.771, 5.221, 23.707], [2.359, 0.453, 11.894], [4.427, 0.118, 14.808], [10.471, 1.077, 18.137], [8.162, 8.423, 17.249], [6.818, 9.724, 16.683], [1.02, 5.764, 16.606], [0.218, 8.74, 18.363], [3.058, 3.692, 11.985], [2.594, 9.677, 18.101], [5.346, 9.115, 19.336], [5.615, 8.244, 16.73], [1.88, 2.22, 11.542], [4.067, 6.308, 12.082], [3.753, 8.863, 12.758], [7.176, 3.412, 18.036], [5.469, 7.407, 18.502], [3.861, 7.604, 16.177], [2.014, 3.183, 14.657], [9.163, 7.708, 18.739], [1.962, 4.79, 17.838], [10.298, 3.589, 18.116]]}, "structure_after_r2SCAN": {"cell_angstrom": [10.5, 10.5, 29.0], "elements": "Si O Si Si Si O O O O Si O O Si O O O O O Si O O Si O O Si Si O Si O Si O O O O Si O O Si O Si O O O Si Si O Si Si Si O Si O O O Si O O O O O O O O Si O O O O O Si O O O Hf Hf Hf Hf Hf Hf O Hf O Hf O O O O O Hf Hf O O O O Hf O O O Hf O O O O O Hf O O O O Hf Hf Hf Hf O O O O O O O O Hf O Hf O O O Hf O O O O Hf O O O O Hf O Hf O O Hf O O Te O O Ga Ga O O O O O Ga O O O Ga Ga Te Ga O O", "tags": "111101100011101111100011001001100010010001111001001111000110010000110111121221211111212122211222211112121211212212112211112112211122112222221222111111111111111111111", "positions_angstrom": [[9.87, 5.316, 13.852], [7.028, 10.551, 11.826], [7.39, 8.985, 12.018], [2.276, 7.283, 9.544], [8.864, 7.868, 6.404], [9.202, 1.178, 13.837], [1.474, 6.039, 10.26], [5.533, 2.681, 6.742], [7.373, 4.471, 6.102], [2.384, 2.802, 8.958], [5.299, 3.294, 15.955], [9.536, 4.541, 10.299], [4.34, 4.723, 11.762], [10.433, 10.126, 8.633], [6.081, 1.706, 10.171], [8.665, 1.078, 9.851], [9.715, 7.149, 10.131], [3.494, 1.879, 9.747], [8.245, 7.383, 9.472], [9.747, 3.645, 5.453], [7.304, 3.575, 8.546], [9.928, 2.061, 5.833], [5.43, 4.335, 12.919], [10.243, 9.709, 15.207], [4.35, 5.27, 8.862], [6.373, 3.944, 7.252], [2.391, 8.529, 10.573], [0.784, 9.171, 7.621], [3.167, 4.187, 8.743], [4.64, 7.583, 12.94], [10.432, 5.787, 12.409], [6.188, 0.344, 5.723], [8.029, 0.079, 7.568], [1.421, 7.861, 8.306], [10.441, 5.835, 10.775], [2.064, 2.247, 7.494], [4.922, 0.519, 8.076], [9.312, 2.518, 12.927], [10.311, 8.581, 6.484], [8.949, 4.845, 6.235], [3.718, 6.763, 8.941], [0.614, 4.992, 14.934], [8.731, 9.073, 12.972], [8.456, 4.632, 9.075], [4.777, 0.923, 9.623], [1.906, 10.106, 6.937], [2.13, 1.106, 6.361], [8.971, 10.125, 14.244], [5.07, 1.144, 6.576], [5.334, 5.141, 7.593], [7.464, 1.322, 10.909], [4.467, 10.112, 10.516], [8.071, 2.467, 11.873], [7.54, 5.926, 9.47], [7.746, 10.481, 5.963], [3.649, 1.097, 5.777], [9.071, 6.394, 5.73], [5.016, 4.809, 10.286], [9.046, 3.915, 13.772], [9.815, 1.931, 7.462], [0.899, 1.515, 5.362], [6.19, 8.082, 12.699], [9.45, 4.824, 7.792], [9.256, 0.728, 8.401], [8.181, 7.773, 7.89], [7.981, 8.925, 5.523], [1.841, 7.565, 16.123], [0.341, 2.604, 12.48], [8.751, 1.072, 5.246], [3.151, 9.698, 11.387], [7.558, 8.422, 10.498], [1.139, 2.742, 9.922], [3.471, 1.832, 14.337], [7.023, 9.428, 23.187], [5.16, 4.843, 14.777], [8.773, 6.843, 22.088], [5.271, 1.592, 22.086], [3.304, 5.48, 19.299], [5.271, 6.841, 22.089], [3.525, 1.98, 18.206], [6.8, 5.031, 19.475], [8.776, 1.35, 19.988], [8.801, 2.663, 18.436], [8.672, 9.376, 19.743], [1.77, 10.722, 23.557], [9.068, 6.684, 19.956], [0.026, 5.435, 21.609], [1.682, 6.59, 19.944], [0.022, 9.43, 23.188], [1.771, 6.842, 22.093], [0.019, 10.684, 21.604], [1.73, 1.126, 19.931], [1.779, 3.945, 19.838], [3.52, 10.679, 21.602], [0.022, 4.178, 23.19], [7.023, 2.705, 21.798], [1.77, 3.028, 23.613], [5.21, 6.54, 19.98], [8.07, 6.794, 16.277], [7.519, 10.105, 14.959], [9.886, 6.377, 17.439], [8.773, 8.279, 23.615], [3.939, 6.804, 17.713], [5.271, 10.72, 23.558], [6.977, 10.451, 19.601], [0.023, 7.96, 21.798], [8.701, 4.106, 19.847], [4.97, 4.15, 19.011], [8.77, 10.721, 23.562], [3.594, 0.314, 19.368], [8.773, 1.592, 22.087], [3.522, 9.428, 23.186], [1.245, 9.41, 16.516], [1.772, 8.282, 23.616], [5.423, 1.349, 19.889], [7.057, 6.509, 18.179], [7.024, 10.678, 21.602], [3.521, 7.954, 21.8], [3.117, 9.624, 15.408], [3.166, 4.724, 15.106], [4.471, 7.036, 14.492], [5.459, 2.494, 17.664], [0.021, 2.712, 21.795], [1.594, 2.741, 18.193], [9.122, 6.502, 14.63], [7.023, 7.955, 21.799], [8.769, 5.47, 23.559], [10.433, 10.533, 19.512], [7.232, 0.944, 17.826], [6.655, 5.743, 15.596], [5.272, 3.028, 23.612], [3.518, 5.427, 21.606], [0.072, 5.26, 19.486], [5.211, 0.655, 16.401], [7.019, 5.429, 21.604], [3.521, 2.705, 21.798], [5.27, 5.469, 23.562], [3.52, 4.176, 23.189], [8.773, 3.029, 23.615], [1.769, 1.594, 22.084], [1.636, 2.555, 16.178], [5.272, 8.279, 23.613], [7.022, 4.176, 23.187], [1.772, 5.471, 23.569], [2.318, 0.48, 11.864], [4.44, 0.313, 14.686], [10.473, 1.304, 17.997], [8.144, 8.634, 17.156], [6.802, 9.931, 16.578], [1.032, 5.941, 16.493], [0.215, 8.97, 18.237], [3.055, 3.735, 11.961], [2.584, 9.883, 18.008], [5.357, 9.33, 19.215], [5.592, 8.46, 16.619], [1.868, 2.253, 11.517], [4.069, 6.352, 12.061], [3.729, 8.918, 12.731], [7.156, 3.624, 17.931], [5.477, 7.625, 18.374], [3.843, 7.813, 16.083], [2.036, 3.347, 14.545], [9.169, 7.951, 18.622], [2.016, 4.971, 17.693], [10.318, 3.82, 17.978]]}, "run_times": ["melt and quench of 2 cells with the learned potential PET-MAD, 64 runs (165 atoms): 2,039 to 6,008 s each on 4 vCPUs (AMD EPYC, Intel Xeon).", "r²SCAN relaxation, 128 runs (165 atoms): 120 to 684 s each on 16 vCPUs (AMD EPYC, Intel Xeon).", "HSE06 single point, 4 runs (165 atoms): 611 to 783 s each on 16 vCPUs (AMD EPYC)."]}